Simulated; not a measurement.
{"formula": "Bi2S3", "space_group": "Pnma", "property": "barrier to an ion's migration", "of": {"ion": "S", "charge": -2, "mechanism": "vacancy", "path": "the easiest"}, "method": {"name": "HSE06 in a supercell, on paths from nudged elastic bands in the learned potential PET-MAD", "program": "Our DFT code, with UPET 0.3.1 and ASE 3.30 for the paths", "known_error": "In our tests on 21 barriers of charged defects in insulators, nearly all of them vacancies, HSE06 missed the measured one by 0.16 eV on average and was too low in 17, where r²SCAN missed by 0.13 eV."}, "notes": ["The barrier is the least energy, above the lowest form of one isolated vacancy, at which the hops that were found join into an endless path. The energy to make the vacancy, its binding to other defects, and zero-point motion are left out.", "The potential's own values come from structures that the learned potential PET-MAD relaxed and DFT didn't. The potential was trained on r²SCAN, and has no notion of charge.", "HSE06 samples the supercell's whole zone with one special k-point.", "An element's sites are numbered in the order in which the structure lists them.", "Fixed settings of the search for hops, unless a run says otherwise: BFGS relaxes the defect's forms to 0.015 eV/Å or for 150 steps, whichever comes first. A band starts with 5 to 9 images between its ends, and has springs of 1 eV/Å² and the improved tangent. FIRE moves it to 0.3 eV/Å or for 25 steps, and then, with its top image climbing and looser limits for the others, to 0.04 eV/Å or for 80 steps. A band that passes a resting place is split there. A top image that hasn't settled is then moved on its own, by BFGS. A hop is given up if its ends relax to other places, if over 0.12 eV/Å is left on its top image, or if an atom jumps over 2.2 Å between images. In a larger cell BFGS relaxes each form and saddle to 0.01 eV/Å or for 110 steps, with a saddle kept from moving along its band. Any band still running 120 minutes into the search is stopped, and so is any relaxation at 180 minutes.", "Fixed settings of DFT's correction of a hop: it takes up to 10 quasi-Newton steps, which start from the potential's force constants and move no atom over 0.2 Å. They end once the next is predicted to change the energy by under 0.02 eV, or 0.06 after the last that is allowed, and that change is added. A saddle whose first forces reach 0.15 eV/Å (rms) is also tested by a step off it, if any step is left. HSE06 takes its own such steps after the semilocal functional's, from that one's geometry and force constants wherever it has settled the cell.", "The values leave out spin–orbit coupling.", "The remaining notes are on the crystal's structure and ground state.", "Without spin–orbit coupling, the gap in r²SCAN+rVV10 of a compound of Pb, Bi or Po can be far wider than the real one, as it is in PbTe and Bi₂Te₃.", "With spin–orbit coupling a gap in r²SCAN+rVV10 is usually too narrow, so it needn't be nearer the real one than the gap without."], "caution": "Some of these results are doubtful; see the notes after them.", "values": {"barrier_eV": 0.53, "path_crosses_the_crystal": "in the bc plane", "hops_calculated_in_DFT": [{"between": "S2 and S3", "length_Å": 3.57, "saddle_above_the_lowest_form_eV": 0.53}, {"between": "S3 and S3", "length_Å": 3.64, "saddle_above_the_lowest_form_eV": 0.83}], "energy_above_the_lowest_form_eV": {"S2": 0.0, "S3": 0.06, "S1": 0.47}, "neighbours_of_the_moving_ion": {"at_the_limiting_saddle": "2 Bi at 2.54 to 2.74 Å and 4 S at 3.21 to 3.59 Å", "nearest_other_atom_there": "Bi at 3.32 Å", "nearest_Bi_there_had_they_not_moved": "2.20 to 3.10 Å", "nearest_Bi_when_it_is_on_its_lattice_site": "3 at 2.68 to 2.99 Å"}, "by_the_learned_potential_alone": {"barrier_without_size_correction_eV": 0.59, "energies_along_the_limiting_hop_without_size_correction_eV": [0.02, 0.13, 0.32, 0.52, 0.59, 0.52, 0.36, 0.16, 0.0], "limiting_hop_bows_by_Å": 0.3}}, "structure": {"cell": {"a": 11.361, "b": 3.987, "c": 11.076}, "sites": [["Bi", "4c", 0.0133, 0.25, 0.1743], ["Bi", "4c", 0.3393, 0.25, 0.9672], ["S", "4c", 0.0491, 0.25, 0.6286], ["S", "4c", 0.2141, 0.25, 0.3067], ["S", "4c", 0.3784, 0.25, 0.5572]], "relaxed_in": "r²SCAN+rVV10", "starting_structure": "a measured one from the Crystallography Open Database"}, "ground_state": {"method": "r²SCAN+rVV10", "program": "our DFT code", "energy_above_hull_meV_per_atom": 0, "magnetic_order": "none"}, "notes_on_the_results": {"notes": ["The supercell has 60 atoms and repeats every 11.1 Å, with the crystal's lattice held. The vacancy is made by removing S²⁻, against a uniform background charge, so no polaron goes with it. The lattice is r²SCAN+rVV10's, and HSE06's own could give another barrier. Nothing is added to HSE06 for the dispersion forces that the ground state's method has. The potential has no notion of charge, so its own energies may be those of another charge.", "As the potential relaxes it in this supercell, without DFT, the vacancy is lowest at S3. It is 0.02 eV higher at S2 and 0.37 eV higher at S1.", "The path that was followed crosses the crystal along b. With other hops, which only the potential followed here and puts no higher than the limiting one, a path crosses the crystal in the bc plane.", "The barrier isn't corrected for the strain between the defect and its periodic copies, which is often worth 0.1 eV. The potential's correction, from a cell of 240 atoms (19.9 Å), wasn't applied, since its energies, on structures that it relaxed and DFT didn't, shift there against each other by up to 0.14 eV, which for an anion's vacancy may come from a change of its charge in the potential, and not from strain. By a sum over point charges, the charge's interaction with its copies makes the barrier too high by about 0.5 eV divided by the static permittivity, which wasn't calculated.", "For comparison, r²SCAN+rVV10 by our DFT code puts the limiting saddle 0.51 eV above the same form of the vacancy, in the same supercell, where HSE06 has 0.53.", "On the vacancy as r²SCAN+rVV10 had relaxed it, HSE06 found forces of 0.18 eV/Å (rms), and took 1 step, which moved atoms by up to 0.06 Å. On the saddle as r²SCAN+rVV10 had relaxed it, HSE06 found forces of 0.18 eV/Å (rms), and took 1 step, which moved atoms by up to 0.06 Å.", "HSE06's barrier was sought only for the easiest path. In the semilocal functional, the easiest path takes 0.51 eV, and joining hops into one network in all three directions takes 0.74 eV, by a calculation that rests partly on structures which only the potential relaxed.", "To the potential this lattice is squeezed, with a mean pressure of 1.1 GPa, which can shift its own values.", "In the supercell the potential has 0.59 eV for the saddle that limits its own easiest path, and on the same structures, with no atom moved, a second potential, PET-OMat, has 0.54 eV.", "The search follows a limited number of forms and hops, and can miss a lower path. Of 15 candidate hops, 9 were followed to a saddle.", "The remaining notes are on the crystal's structure and ground state.", "Only estimates put some other structures of this formula higher, so one may still be lower. They rest partly on a stored DFT result in ABINIT's r²SCAN, shifted by a fit to the scale of our DFT code's r²SCAN+rVV10, and partly on a structure that a learned potential relaxed, and DFT didn't."]}, "run_times": {"this_property": ["Our DFT code, HSE06 single point, 13 runs: from 16 s (20 atoms, 12 k-points) to 83 s (59 atoms, 1 k-point, charged cell) on 16 vCPUs (AMD EPYC), summing to 13 min.", "The learned potential PET-MAD, relaxations and nudged elastic bands for a vacancy's hops (59 atoms, at least 9 paths, minima and saddles relaxed again with 239 atoms): 4.6 min on 16 vCPUs (AMD EPYC).", "The learned potential PET-MAD, finite-difference Hessian to precondition DFT's steps, 5 runs (59 atoms): 37 to 42 s each on 4 vCPUs (AMD EPYC), summing to 3.3 min.", "Our DFT code, r²SCAN+rVV10 single point, 10 runs (59 atoms, 1 k-point, charged cell): 24 to 31 s each on 4 vCPUs (AMD EPYC), summing to 4.7 min.", "Together these used 5.2 vCPU-hours."]}}